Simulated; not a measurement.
{"formula": "V2Mo4Ga3C3", "space_group": "C2/c", "property": "plasma frequency and Fermi velocity", "method": {"name": "r²SCAN", "program": "The DFT code and BoltzTraP2 26.3.1", "known_error": "In our tests on 28 metals, its plasma frequencies missed the measured ones by 13% in the median and were mostly too high, most of all in the magnets Fe and FeSn, at 1.7 and 2.6 times the measured."}, "notes": ["BoltzTraP2 interpolated the bands from 1469 irreducible k-points. The sums over the Fermi surface are at 300 K, without spin–orbit coupling. The plasma frequency is Drude's, unscreened. All electrons are taken to have one mean free path λ, which isn't calculated. Correlations that make electrons heavier are left out."], "structure": {"cell": {"a": 9.049, "b": 5.228, "c": 13.259, "beta": 103.11}, "sites": [["V", "8f", 0.057, 0.085, 0.9153], ["Mo", "8f", 0.1136, 0.421, 0.0901], ["Mo", "8f", 0.2178, 0.4147, 0.4097], ["Ga", "4e", 0, 0.5973, 0.25], ["Ga", "8f", 0.1599, 0.0768, 0.2492], ["C", "4c", 0.25, 0.25, 0], ["C", "8f", 0.0792, 0.2379, 0.5]], "relaxed_in": "r²SCAN", "starting_structure": "a calculated one from the Open Quantum Materials Database"}, "values": {"plasma_frequency_eV": 3.69, "rms_fermi_velocity_1e5_m_per_s": 3.35, "resistivity_times_mean_free_path_1e-16_ohm_m2": 13.4, "lowest_plasma_frequency_eV": 2.03, "highest_plasma_frequency_eV": 4.33, "resistivity_times_mean_free_path_along_best_axis_1e-16_ohm_m2": 10.0, "resistivity_times_mean_free_path_along_worst_axis_1e-16_ohm_m2": 34.0}, "ground_state": {"method": "r²SCAN", "program": "dft", "energy_above_hull_meV_per_atom": 40, "magnetic_order": "none"}, "notes_on_the_results": {"notes": ["The plasma frequency is 4.33 eV along a, 4.23 along b and 2.03 normal to the ab plane, with a root mean square of 3.69. On their own k-mesh, these sums have 0.59 states per eV and atom at the Fermi level.", "The resistivity times λ is 10.0 × 10⁻¹⁶ Ω m² along a, 10.6 along b and 34.0 normal to the ab plane, with a harmonic mean of 13.4."]}, "run_times": {"this_property": ["r²SCAN single point with band energies, 8 runs (24 atoms, 192 k-points): from 24 s (bands at 70 k-points) to 3.0 min (bands at 524 k-points) on 16 vCPUs, summing to 11 min.", "BoltzTraP2, band interpolation and Boltzmann transport, 4 runs (24 atoms, 14 bands): from 6 s (70 irreducible k-points) to 16 s (1,469 irreducible k-points) on 4 vCPUs (AMD EPYC), summing to 35 s.", "Together these used 3.0 vCPU-hours."]}}